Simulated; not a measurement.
{"formula": "Y3Ni3Al", "space_group": "Cmcm", "property": "relaxed structure and formation energy", "method": {"name": "r²SCAN", "program": "dft", "known_error": "On alloys and other crystals with few anions or none in our tests, it missed measured formation enthalpies by 0.05 eV per atom and volumes by 1.5% on average. Its competing phases and elements may have used any of our builds. Put on one zero, their energies agreed within 0.13 meV per atom in nine of ten, but about one magnetic run in fifty ended in another state."}, "notes": ["A learned potential took the relaxation's first steps, and DFT finished it. No distortion of lower symmetry was looked for, except any that an order of spins or orbitals brings, so the crystal may be unstable against one.", "The hull is built from a list of measured and predicted phases of these elements, in the same method. Most of those were relaxed by a learned potential and then loosely by DFT, which in a few left the potential's cell as it was.", "In our tests the cohesive energies of 22 transition metals missed by 0.4 eV per atom on average, and a compound carries its elements' errors in proportion.", "The states at the Fermi level are averaged over about 0.1 eV.", "A label such as Y1 counts that element's sites, in the structure's order.", "The formation energy is relative to hcp Y (ferromagnetic in r²SCAN, unlike the real metal; the moments lower that metal by about 40 meV per Y atom), ferromagnetic fcc Ni and fcc Al.", "Our list of phases has no other structure of this formula, so none was compared."], "values": {"formation_energy_eV_per_atom": -0.469, "energy_above_hull_meV_per_atom": 8, "cohesive_energy_eV_per_atom": 4.74, "band_gap_eV": 0.0, "states_at_fermi_level_per_eV_per_atom": 0.76, "unenhanced_sommerfeld_coefficient_mJ_per_K2_per_mol_of_atoms": 1.79, "density_g_per_cm3": 5.82, "volume_Å3_per_atom": 19.13, "magnetic_order": "none", "dimensions_of_bonding": 3, "is_polar": false, "nearest_neighbours_Å": {"Ni–Al": 2.47, "Ni–Ni": 2.47, "Y–Ni": 2.84}, "neighbours": {"Y1": "7 Ni (2 at 2.84, 1 at 3.01 and 4 at 3.03 Å), 2 Al at 3.29 Å and 6 Y (2 at 3.42 and 4 at 3.54 Å)", "Y2": "6 Ni (2 at 2.89, 2 at 2.93 and 2 at 2.94 Å), 3 Al (1 at 3.18 and 2 at 3.25 Å) and 5 Y (1 at 3.42, 2 at 3.50 and 2 at 3.54 Å)", "Ni1": "2 Ni at 2.47 Å (119° apart) and 7 Y (2 at 2.84, 4 at 2.93 and 1 at 3.01 Å)", "Ni2": "2 Al at 2.47 Å, 2 Ni at 2.47 and 2.78 Å and 6 Y (2 at 2.89, 2 at 2.94 and 2 at 3.03 Å)", "Al": "4 Ni at 2.47 Å and 8 Y (2 at 3.18, 4 at 3.25 and 2 at 3.29 Å) [icosahedron]"}, "lowest_mixture_of_other_formulas": [{"formula": "Y2Ni2Al", "space_group": "Immm", "share_of_atoms": 0.714, "formation_energy_eV_per_atom": -0.519, "structure_is_from": "the Materials Project"}, {"formula": "YNi", "space_group": "Pnma", "share_of_atoms": 0.286, "formation_energy_eV_per_atom": -0.374, "structure_is_from": "the Materials Project"}], "energy_above_that_mixture_meV_per_atom": 8}, "structure": {"cell": {"a": 4.077, "b": 9.974, "c": 13.175}, "sites": [["Y", "4c", 0, 0.0038, 0.25], ["Y", "8f", 0, 0.2872, 0.1043], ["Ni", "4c", 0, 0.7023, 0.25], ["Ni", "8f", 0, 0.4243, 0.5885], ["Al", "4a", 0, 0, 0]], "relaxed_in": "r²SCAN", "before_relaxation": {"source": "a calculated one, made by putting other elements into a structure from the Materials Project or the Crystallography Open Database and relaxing it with the learned potential PET-OMat", "space_group": "Cmcm", "cell": {"a": 4.059, "b": 10.102, "c": 13.159}, "sites": [["Y", "4c", 0, 0.0055, 0.25], ["Y", "8f", 0, 0.2885, 0.1043], ["Ni", "4c", 0, 0.7087, 0.25], ["Ni", "8f", 0, 0.4242, 0.5908], ["Al", "4a", 0, 0, 0]]}}, "notes_on_the_results": {"notes": ["The relaxed crystal is itself among the listed phases, one from Alexandria.", "No lower state came from starting with parallel or opposed spins."]}, "run_times": {"relaxation_and_ground_state": ["The learned potential PET-OMat, first guess at the structure, which DFT may not use (14 atoms): 8 s on 4 vCPUs (AMD EPYC).", "r²SCAN single point, 2 runs (14 atoms): 18 s (180 k-points, light settings) and 31 s (40 k-points, spin-polarised) on 4 vCPUs (AMD EPYC).", "r²SCAN single point, 17 runs: from 12 s (14 atoms, 180 k-points, spin-polarised, light settings) to 47 s (28 atoms, 90 k-points, spin-polarised, light settings) on 16 vCPUs, summing to 6.0 min.", "r²SCAN relaxation (14 atoms, 180 k-points, 6 steps): 19 s on 16 vCPUs (AMD EPYC).", "r²SCAN single point with band energies (14 atoms, 160 k-points, bands at 169 k-points): 18 s on 16 vCPUs (AMD EPYC).", "Together these used 1.8 vCPU-hours."]}}